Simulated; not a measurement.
{"formula": "TlCaScCl6", "space_group": "P-31c", "property": "effective masses", "method": {"name": "r²SCAN+rVV10 without spin–orbit coupling or phonons, as the bare bands' conductivity masses, averaged over each edge's carriers at 300 K", "program": "The DFT code and BoltzTraP2 26.3.1"}, "notes": ["A carrier's mass is the harmonic mean over directions.", "The distance to the next band is the least at one k-point, among the states within 0.1 eV of the edge.", "Spin–orbit coupling on its heavy atoms can change the masses markedly.", "The remaining notes are on the crystal's structure and ground state.", "The gap of a halide in r²SCAN+rVV10 is typically 25 to 35% too narrow, by our tests."], "caution": "Some of these results are doubtful; see the notes after them.", "structure": {"cell": {"a": 6.867, "c": 13.063}, "sites": [["Tl", "2b", 0, 0, 0], ["Ca", "2c", "1/3", "2/3", 0.25], ["Sc", "2d", "2/3", "1/3", 0.25], ["Cl", "12i", 0.0247, 0.3876, 0.6382]], "relaxed_in": "r²SCAN+rVV10", "starting_structure": "a calculated one from the Alexandria database"}, "values": {"electron_mass_mₑ": 3.7, "electron_masses_by_direction_mₑ": {"in the ab plane": 4.3, "along c": 2.9}, "electron_density_of_states_mass_mₑ": 5.6, "effective_density_of_conduction_states_at_300_K_per_cm3": 3.3e+20, "conduction_bottom_at": "M", "distance_to_the_next_conduction_band_eV": 0.0, "hole_mass_mₑ": 0.87, "hole_masses_by_direction_mₑ": {"in the ab plane": 0.91, "along c": 0.81}, "hole_density_of_states_mass_mₑ": 0.84, "effective_density_of_valence_states_at_300_K_per_cm3": 1.9e+19, "valence_top_at": "Γ", "distance_to_the_next_valence_band_eV": 0.42}, "ground_state": {"method": "r²SCAN+rVV10", "program": "dft", "energy_above_hull_meV_per_atom": 22, "magnetic_order": "none"}, "notes_on_the_results": {"on_the_method": {"known_error": "We have no test on bands as narrow as its electrons', whose masses depend strongly on the functional, and whose real carriers often hop as small polarons, while in our tests the holes' masses of nine semiconductors were 13% off HSE06's."}}, "run_times": {"this_property": ["r²SCAN+rVV10 single point with band energies, 6 runs (18 atoms, 32 k-points): from 6 s (bands at 20 k-points) to 53 s (bands at 320 k-points) on 16 vCPUs, summing to 3.0 min.", "BoltzTraP2, band interpolation and Boltzmann transport (18 atoms, 8 bands, 191 irreducible k-points): 16 s on 4 vCPUs (AMD EPYC).", "Together these used 49 vCPU-minutes."]}}